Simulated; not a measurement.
{"subject": "Segregation of O to the coincidence interface of Ir(111) with bcc Ta(110)", "series": ["Guests at the coincidence interface of Ir(111) with bcc Ta(110), in which the guest changes", "O at the interfaces of Ir (fcc), in which the other material or the faces that meet changes"], "method": "Plane-wave PAW r²SCAN, at a cutoff of 570 eV, with no spin–orbit coupling, zero-point energy or entropy. The periodic cell has 112 sites and one guest for every 0.77 nm² of the interface, 8.2 Å from its images. Its size is fixed, and its second interface, whose atoms are held, is 13.4 Å away across the Ir. The learned potential PET-MAD proposed forms at the interface from 72 starts. r²SCAN relaxed 4 of those forms, mostly the likeliest to be lowest. The perfect crystal, in a cell of 108 sites, was searched likewise. The starts had the guest both on sites and in holes, and an atom that it replaces goes to the perfect crystal. A guest beside a vacancy wasn't tried, and a large one may lie lower there. Nor was it tried on the sites of the Ta or inside that, where it may lie lower. Relaxations ran to 0.015 eV/Å, looser than the program's default, on 5 k-points with a Gaussian smearing of 0.25 eV. Each energy is a single point on 33 k-points, at a smearing of 0.15 eV, with a search for lower electronic states, extrapolated to no smearing. In those the program solves a few k-points and interpolates to the rest, which isn't its default, and the search's trials take a coarser mesh. The other cells' meshes are about as dense. The other methods are such single points on r²SCAN's lowest structures, scaled to their own volume of Ir: PBEsol (510 eV, lengths × 0.9959) and RPBE (510 eV, lengths × 1.011). Neighbours are an element's atoms up to 1.25 times as far as its nearest. A segregation energy is a form's energy less that of the guest's lowest form in the perfect crystal, so a negative one means that the interface binds it. Whether the guest would dissolve or precipitate isn't tested.", "known_errors": "In our tests on 6 cases at interfaces, twice the area moved the lowest segregation energy by 0.04 eV on average (8% of the mean size, and at most 0.11 eV), and the change in the work of separation by 0.07 eV on average (8% of the mean size, and at most 0.18 eV). Harder searches on other potentials found a form over 0.05 eV lower, in the bulk or at the interface, in none of 20 random cases, and on the faces in 4 of 20. None of those tests had a compound wire or SiO2. ", "lab_check": "Too few measurements could be compared to pass or fail our segregation energies at interfaces. Against the only one, a loosely measured enthalpy at Al's interface with Al₂O₃, r²SCAN bound the guest too weakly, by 57% of the measured size.", "clean_interface": {"method": "r²SCAN", "surface_cells_of_wire_and_partner": [6, 5], "angle_between_their_shortest_lattice_vectors_deg": 19.5, "wire_strain_percent": 0, "partner_principal_strains_percent": [0.8, -1.3], "wire_thickness_A": 13.4, "partner_thickness_A": 9.3, "wire_atoms_in_a_full_layer": 12, "wire_atoms_added_at_the_interface": 0, "wires_outer_layers": [{"atoms": 12, "spacing_from_the_partners_first_layer_A": 2.3}], "pairs_across_the_interface": {"Ir-Ta": {"shortest_A": 2.51, "within_3.73_A": {"pairs_per_nm2": 52.1, "mean_A": 3.0}}}, "work_of_separation_J_m2": 5.7, "work_of_parting_one_layer_within_the_wire_J_m2": 3.67, "found_by": "learned potentials' searches over translations and the number of the wire's atoms, with the lowest forms relaxed in r²SCAN. The orientation and termination were chosen, and the interface was kept sharp."}, "in_the_perfect_crystal": [{"form": "in place of Ir", "r²SCAN": {"site_without_the_guest": {"neighbours": "12 Ir at a mean 2.72 Å", "Voronoi_volume_A3": 14.2}, "guest_off_that_site_A": 1.2, "guest_to_neighbours_A": {"Ir": [1.98, 1.98, 1.98]}, "guest_Voronoi_volume_A3": 13.6, "largest_move_of_the_host_A": 0.14, "guest_Bader_charge_e": -0.85}}, {"form": "interstitial", "r²SCAN": {"nearest_site_of_the_clean_cell_A": 1.66, "guest_to_neighbours_A": {"Ir": [1.94, 1.94, 1.94, 1.94]}, "guest_Voronoi_volume_A3": 10.7, "largest_move_of_the_host_A": 0.28, "guest_Bader_charge_e": -0.95, "above_the_lowest_eV": 0.3}}], "at_the_interface": [{"form": "interstitial, 1.5 Å from the plane, towards the Ta", "such_places_per_nm2": 2.6, "r²SCAN": {"nearest_site_of_the_clean_cell_A": 1.7, "guest_to_neighbours_A": {"Ta": [2.03, 2.04, 2.04, 2.21, 2.22]}, "guest_Voronoi_volume_A3": 11.0, "largest_move_of_the_host_A": 0.35, "guest_Bader_charge_e": -1.38, "segregation_energy_eV": -5.54}}, {"form": "interstitial, 1.5 Å from the plane, towards the Ta", "such_places_per_nm2": 2.6, "r²SCAN": {"nearest_site_of_the_clean_cell_A": 1.61, "guest_to_neighbours_A": {"Ta": [2.02, 2.03, 2.05, 2.19, 2.22]}, "guest_Voronoi_volume_A3": 10.9, "largest_move_of_the_host_A": 0.42, "guest_Bader_charge_e": -1.39, "segregation_energy_eV": -5.42}}, {"form": "interstitial, 1.5 Å from the plane, towards the Ta", "such_places_per_nm2": 2.6, "r²SCAN": {"nearest_site_of_the_clean_cell_A": 1.63, "guest_to_neighbours_A": {"Ta": [2.02, 2.02, 2.05, 2.22, 2.24]}, "guest_Voronoi_volume_A3": 10.9, "largest_move_of_the_host_A": 0.4, "guest_Bader_charge_e": -1.39, "segregation_energy_eV": -5.34}}], "lowest_form": {"segregation_energy_eV": {"r²SCAN": -5.54, "PBEsol": -5.62, "RPBE": -5.08}, "agreement": "The methods agree on the sign. In r²SCAN, PBEsol and RPBE the interface binds the guest. They span 0.54 eV, or 10% of the largest."}, "cohesion": {"method": "The cell is parted between its two materials by 13 Å of vacuum, with a dipole correction, and relaxed. The change in the work of separation is the guest's energy on the faces less that in its lowest form at the interface (Rice and Wang's measure), so a positive one strengthens it and a negative one embrittles it. This is ideal brittle parting, with no plasticity, and it matters only as far as the guest gathers there. r²SCAN relaxed 3 of the potential's forms on the faces. The two materials stay joined at the cell's second interface.", "lab_check": "This sort missed its lab check, of the sign of a guest's effect on adhesion. With the guest in the lowest form that counted on either face, r²SCAN (in some cases r²SCAN+rVV10) had the right sign in 12 of 13 cases where it lowers a measured adhesion, and in 6 of 11 where it raises one (3 of 11 before we found values on oxides' faces unsound, and stopped counting them). With the guest kept on the wire's face those were 9 of 13 and 9 of 11. Most of the measurements are loose, and a bare face can be far more reactive than a real one.", "doubts": ["Some of these results are doubtful; see the notes after them."], "with_the_guest_on_the_face_of_the_wire": {"form": "added, 1.3 Å beyond the outermost plane of the face of Ir", "r²SCAN": {"guest_to_neighbours_A": {"Ir": [2.04, 2.04, 2.04]}, "largest_move_of_the_host_A": 0.09, "guest_Bader_charge_e": -0.82, "change_in_work_function_eV": 0.09, "segregation_energy_eV": -3.74}, "change_in_work_of_separation_eV_per_guest": {"r²SCAN": 1.8, "PBEsol": 1.56, "RPBE": 1.39}, "at_this_coverage": {"r²SCAN": {"J_m2": 0.38, "percent_of_the_clean_work": 6.6}}, "agreement": "The methods agree on the sign. In r²SCAN, PBEsol and RPBE it raises the work of this parting, which isn't the easiest. They span 0.41 eV, or 23% of the largest."}, "with_the_guest_on_the_face_of_the_other_material": {"form": "added, 1.1 Å beyond the outermost plane of the face of Ta", "r²SCAN": {"guest_to_neighbours_A": {"Ta": [2.03, 2.05, 2.06]}, "largest_move_of_the_host_A": 0.24, "guest_Bader_charge_e": -1.27, "change_in_work_function_eV": -0.16, "segregation_energy_eV": -7.09}, "change_in_work_of_separation_eV_per_guest": {"r²SCAN": -1.55, "PBEsol": -1.45, "RPBE": -1.69}, "at_this_coverage": {"r²SCAN": {"J_m2": -0.32, "percent_of_the_clean_work": -5.7}}, "agreement": "The methods agree on the sign. In r²SCAN, PBEsol and RPBE it lowers the work of separation of the interface. They span 0.24 eV, or 14% of the largest."}, "notes_on_the_results": {"doubts": ["The clean Ir parts more easily within itself, so this isn't where the joint would break, and its own atoms may also gain by staying on the other face."]}}, "structure": {"about": "The lowest form at the interface, relaxed in r²SCAN, in Å, from the guest outwards. The interface is normal to z.", "cell": [[-4.078, 7.063, 0.0], [-6.797, -7.063, 0.0], [-0.947, -0.616, 22.764]], "atoms": "O 0.00 0.00 0.00; Ta -1.79 0.84 -0.46; Ta 1.79 -0.87 -0.44; Ta -0.01 -0.02 2.04; Ta 1.02 1.93 -0.33; Ta -0.98 -1.96 -0.37; Ir -1.24 0.04 -2.82; Ir 1.45 0.14 -2.77; Ir 0.16 -2.29 -2.63; Ta 2.48 1.38 2.05; Ta -0.55 2.80 2.04; Ta -2.49 -1.42 2.03; Ta 0.54 -2.83 2.04; Ir 0.03 2.46 -2.58; Ta -3.02 1.41 2.03; Ta 3.02 -1.45 2.03; Ta -2.02 3.52 -0.34; Ta 3.98 0.81 -0.32; Ta -4.01 -0.81 -0.33; Ir -2.62 -2.23 -2.59; Ir -2.65 2.42 -2.66; Ir 2.82 -2.25 -2.64; Ir 2.77 2.38 -2.59; Ta -1.55 0.70 4.34; Ta 1.51 -0.74 4.36; Ir -3.95 0.17 -2.66; Ta 0.92 2.09 4.32; Ta -3.38 -3.52 -0.35; Ta -0.97 -2.11 4.33; Ta 0.39 4.90 -0.35; Ta -0.37 -4.93 -0.31; Ir 4.19 0.01 -2.70; Ir 0.09 0.90 -4.94; Ta 1.89 4.21 2.01; Ta -1.90 -4.23 2.03; Ir -1.23 -1.52 -4.94; Ir 1.47 -1.47 -4.93; Ir -1.35 -4.61 -2.61; Ir 1.54 4.77 -2.64; Ir -2.61 0.87 -4.96; Ir 2.85 0.86 -4.93; Ta -5.45 -0.01 2.02; Ta 3.91 0.68 4.32; Ta -3.95 -0.72 4.33; Ta -2.05 3.51 4.36; Ir 1.45 3.22 -4.88; Ir -1.29 3.24 -4.92; Ir 0.08 -3.85 -4.90; Ir -3.96 -1.46 -4.90; Ta -3.41 -3.55 4.35; Ta 0.40 4.92 4.33; Ta -0.44 -4.94 4.32; Ta -0.05 -0.03 6.68; Ir -2.64 -3.81 -4.91; Ir 0.11 -0.69 -7.13; Ta 2.33 1.45 6.64; Ta -0.53 2.72 6.67; Ta 0.53 -2.76 6.66; Ta -2.42 -1.47 6.68; Ir 0.13 5.55 -4.93; Ir -1.25 1.67 -7.14; Ir 1.47 1.66 -7.13; Ta -3.11 1.45 6.64; Ta 3.02 -1.47 6.68; Ir -2.61 -0.70 -7.13; Ir 2.84 -0.70 -7.13; Ir -1.26 -3.06 -7.13; Ir 1.45 -3.05 -7.13; Ir -1.27 -6.18 -4.89; Ta 1.89 4.30 6.66; Ir 0.11 4.00 -7.12; Ta -1.89 -4.34 6.67; Ir 4.18 1.66 -7.12; Ta -5.48 -0.03 6.68; Ir 2.81 4.02 -7.12; Ir 0.10 -5.40 -7.13; Ir 0.58 1.09 8.95; Ir -0.81 -1.35 8.94; Ir -2.09 1.02 8.90; Ir 1.83 -1.28 8.95; Ir -1.25 0.10 -9.34; Ir 1.48 0.09 -9.34; Ir 3.34 1.02 8.90; Ir 0.10 -2.26 -9.33; Ir 0.11 2.44 -9.34; Ir 1.47 6.37 -7.12; Ir -0.87 3.47 9.04; Ir -3.61 -1.28 8.95; Ir 0.52 -3.74 8.99; Ir 1.88 3.32 8.99; Ir -2.61 -2.27 -9.34; Ir -2.23 -3.59 9.04; Ir -2.62 2.44 -9.34; Ir 2.83 -2.27 -9.33; Ir 2.83 2.45 -9.34; Ir -3.96 0.09 -9.34; Ir 4.19 0.10 -9.33; Ir -1.25 -4.63 -9.35; Ir 1.46 4.80 -9.33; Ir 0.55 5.72 8.94; Ir -0.78 -5.97 8.95; Ir -0.81 0.24 11.22; Ir 1.90 0.27 11.20; Ir 0.52 -2.11 11.22; Ir 0.50 2.63 11.24; Ir -2.22 -2.06 11.24; Ir -2.18 2.60 11.22; Ir -3.54 0.27 11.19; Ir 3.22 -2.06 11.24; Ir 3.25 2.60 11.22; Ir -0.86 -4.43 11.23; Ir 4.63 0.24 11.22; Ir 1.88 4.95 11.22"}, "run_times": ["relaxations with the learned potential PET-MAD, which propose the guest's sites, 3 runs (108 to 112 atoms): 132 to 215 s each on 16 vCPUs (AMD EPYC, Intel Xeon).", "r²SCAN relaxation, 9 runs (108 to 113 atoms): 135 to 1,018 s each on 8 vCPUs (AMD EPYC, Intel Xeon).", "r²SCAN single point, with a search for lower electronic states, in the DFT code, 2 runs (108 to 112 atoms): 302 to 1,222 s each on 16 vCPUs (AMD EPYC, Intel Xeon).", "r²SCAN single point, with a search for lower electronic states, in the DFT code, 7 runs (108 to 113 atoms): 45 to 85 s each on one H200.", "r²SCAN single point, with a search for lower electronic states, in the DFT code (109 atoms): 46 s on one H100.", "PBEsol stresses of the perfect crystal, for its lattice, in the DFT code (1 atoms): 5 s on 16 vCPUs (AMD EPYC).", "PBEsol single point, with a search for lower electronic states, in the DFT code, 7 runs (108 to 113 atoms): 22 to 36 s each on one H200.", "RPBE stresses of the perfect crystal, for its lattice, in the DFT code (1 atoms): 5 s on 16 vCPUs (AMD EPYC).", "RPBE single point, with a search for lower electronic states, in the DFT code, 6 runs (108 to 113 atoms): 25 to 35 s each on one H200.", "RPBE single point, with a search for lower electronic states, in the DFT code (108 atoms): 30 s on one H100.", "r²SCAN relaxation, 5 runs (112 to 113 atoms): 16 to 19 s each on one H200."]}